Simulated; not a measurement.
{"formula": "C4H7Al3FN2O12P3", "space_group": "P-1", "property": "electric field gradients and quadrupole couplings", "method": {"name": "r²SCAN+rVV10", "program": "dft", "known_error": "In our tests on 74 crystals, 83 quadrupole couplings of various elements lay typically 10% from the measured ones, and within 25% four times in five, though small ones can be far off."}, "notes": ["The gradients are for atoms at rest. Vzz is the tensor's principal value of largest size. A coupling is the size of eQVzz/h, for the isotope's tabulated quadrupole moment Q (Stone, IAEA, INDC(NDS)-0833, 2021). A site's number counts its element's sites in the structure's order.", "Our tests had no ²H, and no ¹⁴N in a molecule. Where water or a CH₃, NH₃ or NH₄ group turns, a measured coupling is an average, and can be far smaller.", "The remaining notes are on the crystal's structure and ground state.", "The gap in r²SCAN+rVV10 is typically 20 to 30% too narrow, by our tests."], "caution": "Some of these results are doubtful; see the notes after them.", "structure": {"cell": {"a": 9.107, "b": 9.139, "c": 9.237, "alpha": 86.78, "beta": 76.8, "gamma": 89.73}, "sites": [["Al", "2i", 0.1093, 0.3816, 0.156], ["Al", "2i", 0.1293, 0.1525, 0.5763], ["Al", "2i", 0.3652, 0.5637, 0.5839], ["C", "2i", 0.2697, 0.8508, 0.0104], ["C", "2i", 0.2915, 0.9209, 0.1303], ["C", "2i", 0.4854, 0.7761, 0.0575], ["C", "2i", 0.4966, 0.9193, 0.2751], ["P", "2i", 0.1227, 0.8164, 0.5971], ["P", "2i", 0.1256, 0.382, 0.8229], ["P", "2i", 0.3323, 0.3503, 0.3523], ["O", "2i", 0.0121, 0.7454, 0.7329], ["O", "2i", 0.0357, 0.5579, 0.1573], ["O", "2i", 0.0483, 0.8265, 0.4631], ["O", "2i", 0.1424, 0.2502, 0.7271], ["O", "2i", 0.1543, 0.9724, 0.6364], ["O", "2i", 0.1482, 0.3223, 0.9754], ["O", "2i", 0.24, 0.502, 0.7611], ["O", "2i", 0.2651, 0.4633, 0.4626], ["O", "2i", 0.2691, 0.7352, 0.5596], ["O", "2i", 0.2709, 0.1961, 0.4172], ["O", "2i", 0.2827, 0.3789, 0.204], ["O", "2i", 0.4951, 0.6527, 0.6886], ["N", "2i", 0.3916, 0.7613, 0.9676], ["N", "2i", 0.427, 0.8728, 0.1572], ["H", "2i", 0.1795, 0.8571, 0.9526], ["H", "2i", 0.2239, 0.9992, 0.1988], ["H", "2i", 0.4165, 0.703, 0.872], ["H", "2i", 0.3864, 0.1151, 0.7501], ["H", "2i", 0.4374, 0.8677, 0.3814], ["H", "2i", 0.49, 1.0379, 0.279], ["H", "2i", 0.4081, 0.2785, 0.95], ["F", "2i", 0.4842, 0.3952, 0.5867]], "relaxed_in": "r²SCAN+rVV10", "starting_structure": "a measured one from the Crystallography Open Database"}, "values": {"sites": {"Al1": {"Vzz_1e21_V_per_m2": -0.8, "asymmetry": 0.66, "Vzz_axis": "at 81° to its shortest bond (to O)", "isotope": "27Al", "quadrupole_coupling_size_MHz": 2.84, "highest_NQR_line_MHz": 0.793}, "Al2": {"Vzz_1e21_V_per_m2": -0.38, "asymmetry": 0.87, "Vzz_axis": "at 61° to its shortest bond (to O)", "isotope": "27Al", "quadrupole_coupling_size_MHz": 1.36, "highest_NQR_line_MHz": 0.367}, "Al3": {"Vzz_1e21_V_per_m2": -0.197, "asymmetry": 0.58, "Vzz_axis": "towards a neighbouring O", "isotope": "27Al", "quadrupole_coupling_size_MHz": 0.698, "highest_NQR_line_MHz": 0.198}, "C1": {"Vzz_1e21_V_per_m2": -2.49, "asymmetry": 0.35}, "C2": {"Vzz_1e21_V_per_m2": -2.44, "asymmetry": 0.55}, "C3": {"Vzz_1e21_V_per_m2": -2.05, "asymmetry": 0.09}, "C4": {"Vzz_1e21_V_per_m2": 4.45, "asymmetry": 0.09}, "P1": {"Vzz_1e21_V_per_m2": -2.35, "asymmetry": 0.43}, "P2": {"Vzz_1e21_V_per_m2": -1.41, "asymmetry": 0.33}, "P3": {"Vzz_1e21_V_per_m2": 1.74, "asymmetry": 0.67}, "O1": {"Vzz_1e21_V_per_m2": 10.6, "asymmetry": 0.09, "isotope": "17O", "quadrupole_coupling_size_MHz": 6.56, "highest_NQR_line_MHz": 1.96}, "O2": {"Vzz_1e21_V_per_m2": 9.74, "asymmetry": 0.14, "isotope": "17O", "quadrupole_coupling_size_MHz": 6.03, "highest_NQR_line_MHz": 1.8}, "O3": {"Vzz_1e21_V_per_m2": 10.1, "asymmetry": 0.12, "isotope": "17O", "quadrupole_coupling_size_MHz": 6.22, "highest_NQR_line_MHz": 1.86}, "O4": {"Vzz_1e21_V_per_m2": 10.6, "asymmetry": 0.06, "isotope": "17O", "quadrupole_coupling_size_MHz": 6.53, "highest_NQR_line_MHz": 1.96}, "O5": {"Vzz_1e21_V_per_m2": 9.9, "asymmetry": 0.17, "isotope": "17O", "quadrupole_coupling_size_MHz": 6.13, "highest_NQR_line_MHz": 1.83}, "O6": {"Vzz_1e21_V_per_m2": 9.76, "asymmetry": 0.22, "isotope": "17O", "quadrupole_coupling_size_MHz": 6.04, "highest_NQR_line_MHz": 1.79}, "O7": {"Vzz_1e21_V_per_m2": 9.75, "asymmetry": 0.24, "isotope": "17O", "quadrupole_coupling_size_MHz": 6.03, "highest_NQR_line_MHz": 1.79}, "O8": {"Vzz_1e21_V_per_m2": 9.54, "asymmetry": 0.37, "isotope": "17O", "quadrupole_coupling_size_MHz": 5.91, "highest_NQR_line_MHz": 1.73}, "O9": {"Vzz_1e21_V_per_m2": 10.2, "asymmetry": 0.18, "isotope": "17O", "quadrupole_coupling_size_MHz": 6.29, "highest_NQR_line_MHz": 1.87}, "O10": {"Vzz_1e21_V_per_m2": 9.48, "asymmetry": 0.23, "isotope": "17O", "quadrupole_coupling_size_MHz": 5.87, "highest_NQR_line_MHz": 1.74}, "O11": {"Vzz_1e21_V_per_m2": 9.55, "asymmetry": 0.27, "isotope": "17O", "quadrupole_coupling_size_MHz": 5.91, "highest_NQR_line_MHz": 1.75}, "O12": {"Vzz_1e21_V_per_m2": 9.46, "asymmetry": 0.48, "isotope": "17O", "quadrupole_coupling_size_MHz": 5.86, "highest_NQR_line_MHz": 1.69}, "N1": {"Vzz_1e21_V_per_m2": 3.1, "asymmetry": 1.0, "isotope": "14N", "quadrupole_coupling_size_MHz": 1.53, "highest_NQR_line_MHz": 1.53}, "N2": {"Vzz_1e21_V_per_m2": -3.78, "asymmetry": 0.09, "isotope": "14N", "quadrupole_coupling_size_MHz": 1.87, "highest_NQR_line_MHz": 1.44}, "H1": {"Vzz_1e21_V_per_m2": 2.93, "asymmetry": 0.1, "isotope": "2H", "quadrupole_coupling_size_MHz": 0.202, "highest_NQR_line_MHz": 0.157}, "H2": {"Vzz_1e21_V_per_m2": 2.93, "asymmetry": 0.1, "isotope": "2H", "quadrupole_coupling_size_MHz": 0.202, "highest_NQR_line_MHz": 0.157}, "H3": {"Vzz_1e21_V_per_m2": 2.52, "asymmetry": 0.18, "isotope": "2H", "quadrupole_coupling_size_MHz": 0.174, "highest_NQR_line_MHz": 0.138}, "H4": {"Vzz_1e21_V_per_m2": 2.74, "asymmetry": 0.11, "isotope": "2H", "quadrupole_coupling_size_MHz": 0.19, "highest_NQR_line_MHz": 0.147}, "H5": {"Vzz_1e21_V_per_m2": 2.64, "asymmetry": 0.09, "isotope": "2H", "quadrupole_coupling_size_MHz": 0.182, "highest_NQR_line_MHz": 0.141}, "H6": {"Vzz_1e21_V_per_m2": 2.75, "asymmetry": 0.09, "isotope": "2H", "quadrupole_coupling_size_MHz": 0.19, "highest_NQR_line_MHz": 0.147}, "H7": {"Vzz_1e21_V_per_m2": 2.77, "asymmetry": 0.1, "isotope": "2H", "quadrupole_coupling_size_MHz": 0.192, "highest_NQR_line_MHz": 0.149}, "F": {"Vzz_1e21_V_per_m2": -6.84, "asymmetry": 0.55}}}, "ground_state": {"method": "r²SCAN+rVV10", "program": "dft", "energy_above_hull_meV_per_atom": 90, "magnetic_order": "none"}, "notes_on_the_results": {"notes": ["By Löwdin's projections, Al1's p orbital along the axis of Vzz holds 0.37 electrons, and the two across it 0.37 each on average; Al2's p orbital along the axis of Vzz holds 0.37 electrons, and the two across it 0.37 each on average; Al3's p orbital along the axis of Vzz holds 0.41 electrons, and the two across it 0.38 each on average. These counts move charge from anions to cations, so they compare only between sites with like neighbours, and to about 0.03 electron. In our tests an imbalance of under 0.2 electron followed the gradient poorly.", "Where the asymmetry is near 1, Vzz's sign and axis say little."]}, "run_times": {"this_property": ["r²SCAN+rVV10 single point with electric field gradients (64 atoms, 60 k-points): 35 s on 16 vCPUs (AMD EPYC).", "r²SCAN+rVV10 single point (64 atoms, 60 k-points): 53 s on 16 vCPUs (AMD EPYC).", "Together these used 23 vCPU-minutes."]}}